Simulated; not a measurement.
{"formula": "MnIrP", "space_group": "Pnma", "property": "orbital make-up of the electronic states", "method": {"name": "r²SCAN, with Löwdin's projections of the states", "program": "our DFT code", "known_error": "In our tests on 61 crystals, our DFT code and VASP agreed within 0.05 eV on a centre and 1 point on a share nine times in ten, but another choice of orbitals often changes a share by 10 to 60% of itself, and typically moves a centre by 0.1 eV, or by 0.3 for an early metal's d and 0.7 for a metal's p."}, "notes": ["Our DFT code projects the states on free atoms' orbitals, made orthogonal by Löwdin's method, and our own script averages over energy, so counts and shares are approximate.", "A shell's centre is the mean energy of the middle 80% of its filled states, over all its element's atoms, and its marks are the means around their 10% and 90% points. Its count includes its share of the bonds, so a formally empty shell has one too.", "Energies are from the Fermi level, and states are counted down to −12 eV, or −17 for P 3p. A shell may have gaps between its marks, so its centre is a mean and needn't be a level. Weight in a distant band can pull a mark far out, and the centre too.", "Densities of states are of both spins, and are converged to about 5%, except beside narrow peaks and in dips. Those at the Fermi level are averaged over about 0.1 eV, so beside a steep edge they take in its tail.", "The rest of the states lies in shells that aren't named, such as most elements' outer s, or in no orbital, as between the atoms. Most metals' empty p shells aren't projected on, so their neighbours' counts and shares take in part of that weight.", "These states are calculated without spin–orbit coupling, which would split Ir 5d.", "The remaining notes are on the crystal's structure and ground state.", "r²SCAN can give a metal moments that are too large, or that the real one lacks, and can choose the wrong order.", "r²SCAN's large moments on Mn made several metals' volumes over 5% too large in our tests."], "values": {"filled_shells": {"Mn 3d": {"electrons_per_atom": 5.6, "centre_eV": -3.16, "lower_mark_eV": -5.3, "upper_mark_eV": -1.2}, "Ir 5d": {"electrons_per_atom": 8.0, "centre_eV": -4.15, "lower_mark_eV": -7.2, "upper_mark_eV": -1.5}, "P 3p": {"electrons_per_atom": 3.7, "centre_eV": -6.15, "lower_mark_eV": -8.3, "upper_mark_eV": -1.9}}, "states_at_the_fermi_level_per_eV_per_atom": 0.41, "mean_states_per_eV_per_atom_in_ranges_from_the_fermi_level": {"−1.5 to 0 eV": 0.45, "−0.3 to 0 eV": 0.41, "0 to 0.3 eV": 0.47, "0 to 1.5 eV": 0.52}, "shares_at_the_fermi_level_percent": {"Mn 3d": 36, "Ir 5d": 34, "P 3p": 16, "the rest": 14}, "states_at_the_fermi_level_per_eV_per_atom_of_its_element": {"Mn 3d": 0.44, "Ir 5d": 0.41, "P 3p": 0.2}}, "structure": {"cell": {"a": 6.274, "b": 3.756, "c": 6.993}, "sites": [["Mn", "4c", 0.0287, 0.25, 0.1667], ["Ir", "4c", 0.1516, 0.25, 0.5643], ["P", "4c", 0.2639, 0.25, 0.8777]], "relaxed_in": "r²SCAN", "starting_structure": "a calculated one from the Open Quantum Materials Database"}, "ground_state": {"method": "r²SCAN", "program": "our DFT code", "energy_above_hull_meV_per_atom": 15, "magnetic_order": "ferromagnetic"}, "notes_on_the_results": {"notes": ["Within 1.5 eV of the Fermi level the density of states, per eV and atom and averaged over about 0.1 eV, is highest (0.79) at the upper end of that range. Within 1.5 eV of the Fermi level it is lowest (0.24) at +0.65 eV."]}, "run_times": {"this_property": ["Our DFT code, r²SCAN single point with density of states (12 atoms, 300 k-points, 1,980-point k-mesh for the density of states, spin-polarised): 75 s on 16 vCPUs (AMD EPYC)."]}}